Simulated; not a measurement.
{"formula": "LaAuSb2", "space_group": "P4/nmm", "property": "relaxed structure and ground state", "method": {"name": "r²SCANh", "program": "dft", "in_general": "The crystal is relaxed with density functional theory in a plane-wave PAW code, using r²SCANh, a hybrid of r²SCAN with a tenth of exact exchange, with spin. DFT starts from a learned potential's guess (PET-MAD or PET-OMat) where that lies near the starting structure, and from the starting structure too where the guess goes far. A few collinear magnetic orders are tried wherever a moment survives, and the relaxation keeps the starting symmetry unless such an order lowers it. All this is at 0 K, for perfectly ordered crystals, without zero-point energy, spin–orbit coupling, a Hubbard U or long-range dispersion forces. Here r²SCAN relaxes each crystal first and searches its magnetic orders. r²SCANh then relaxes it again on a coarser k-mesh, and its energy is corrected to the usual mesh by the change that r²SCAN shows between the two. That leaves an error of about 2 meV per atom in an insulator, and up to 20 in a metal. Where both functionals give a crystal no moments and a gap of over 0.15 eV, and r²SCAN shows that the coarser mesh displaces its structure, that is corrected in the same way."}, "notes": ["r²SCANh began from r²SCAN's result, and ran on a coarser k-mesh. Its energy is corrected to the usual mesh by the change that r²SCAN shows between the two, which in a metal leaves it uncertain by 5 to 20 meV per atom."], "structure": {"origin_choice": 2, "cell": {"a": 4.429, "c": 10.747}, "sites": [["La", "2c", 0.25, 0.25, 0.2535], ["Au", "2a", 0.75, 0.25, 0], ["Sb", "2b", 0.75, 0.25, 0.5], ["Sb", "2c", 0.25, 0.25, 0.8331]], "relaxed_in": "r²SCANh", "starting_structure": "a measured one from the Crystallography Open Database", "before_relaxation": {"space_group": "P4/nmm", "origin_choice": 2, "cell": {"a": 4.436, "c": 10.432}, "sites": [["La", "2c", 0.25, 0.25, 0.2468], ["Au", "2a", 0.75, 0.25, 0], ["Sb", "2b", 0.75, 0.25, 0.5], ["Sb", "2c", 0.25, 0.25, 0.8306]]}}, "values": {"volume_Å3_per_atom": 26.35, "density_g_per_cm3": 9.13, "formation_energy_eV_per_atom": -0.91, "band_gap_eV": 0.0, "magnetic_order": "none"}, "measured": ["Measured at an unlisted temperature: a = 4.436 Å and c = 10.432 Å (Journal of Alloys and Compounds 245, 5, 1996; COD 1510213). The relaxed volume is 2.7% larger. In the measured cell, the relaxed fractional coordinates put every atom within 0.07 Å of its measured place."], "notes_on_the_results": {"notes": ["Relaxed LaAuSb₂: space group P4/nmm, 8 atoms in the primitive cell, 26.35 Å³ per atom, 9.13 g/cm³", "Neighbours: La has 8 Sb (4 at 3.27 and 4 at 3.45 Å) and 4 Au at 3.51 Å [distorted cuboctahedron]. Au has 4 Sb at 2.85 Å, 4 Au at 3.13 Å and 4 La at 3.51 Å. Sb1 has 4 Sb at 3.13 Å and 4 La at 3.45 Å. Sb2 has 4 Au at 2.85 Å and 4 La at 3.27 Å.", "Formation energy: −0.910 eV per atom, from double hcp La (space group P6_3/mmc), fcc Au (space group Fm-3m) and rhombohedral Sb (space group R-3m).", "Magnetism: no moments. No lower state with moments came from a search in r²SCAN.", "r²SCAN had relaxed the crystal to 26.51 Å³ per atom.", "Band gap (r²SCANh): none, so it is a metal."]}, "run_times": {"this_calculation": ["r²SCAN single point, 7 runs (8 atoms): from 6 s (144 k-points, light settings) to 21 s (432 k-points) on 4 vCPUs, summing to 92 s.", "r²SCAN relaxation (8 atoms, 192 k-points, 6 steps): 27 s on 4 vCPUs (Intel Xeon).", "r²SCAN relaxation (8 atoms, 432 k-points, 4 steps): 7 s on 16 vCPUs (AMD EPYC).", "r²SCANh relaxation (8 atoms, 64 k-points, 4 steps): 99 s on 16 vCPUs (AMD EPYC).", "Together these used 36 vCPU-minutes."]}}